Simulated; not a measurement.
{"formula": "TiNbAl", "space_group": "P6_3/mmc", "property": "optical response and colour of a metal", "method": {"name": "r²SCAN", "program": "dft", "known_error": "In our tests on 21 metals, its reflectance near 633 nm missed the measured one by 4 percentage points in the median, but by 19 to 28 in copper, TiN and AuAl₂, and in an earlier test by 38 in VN."}, "notes": ["The spectrum is that of independent particles, without local fields or spin–orbit coupling. The free electrons' damping isn't calculated, but taken as 0.1 eV. The transitions between bands are smeared by 0.1 eV, and their lifetimes, which would smooth peaks and dips, are left out.", "A reflectance is a flat surface's at normal incidence, and the colour is that of its mirror reflection in daylight. They and ε are means over polarisations. The film is free-standing and has that mean ε, and the sunlight is AM1.5G. The sphere is far smaller than the wavelength, and a value for a range is a mean over photon energy. The dip is the lowest clear local minimum from 390 to 750 nm, and its place is only rough.", "The lowest plasmon is taken as the first energy at which ε₁ rises through zero with an ε₂ under 2, or under 5 if that zero is sharp. The strongest peak of energy loss can lie far higher."], "values": {"unscreened_plasma_energy_of_free_electrons_eV": 3.2, "least_unscreened_plasma_energy_over_polarisations_eV": 2.88, "polarisation_of_plasmon_and_onset": "along c", "lowest_plasmon_eV": 6.87, "interband_onset_eV": null, "reflectance_percent": {"450 nm": 56, "550 nm": 55, "633 nm": 57, "650 nm": 57}, "permittivity_at_633_nm": {"ε1": -0.18, "ε2": 26}, "dip_in_reflectance": {"wavelength_nm": 390, "reflectance_percent": 50}, "interband_ε2": {"0.5 eV": 62, "0.75 eV": 50, "1 eV": 39, "1.25 eV": 33, "1.5 eV": 33, "2 eV": 25, "3 eV": 16, "5 eV": 9.3}, "plasmonic_quality_−ε1/ε2_at_633_nm": 0.01, "colour_CIELAB": {"L*": 79, "a*": 2, "b*": 1, "C*": 2}, "sunlight_absorbed_by_an_opaque_piece_percent": 41, "daylight_through_a_10_nm_film_percent": 21, "width_of_hyperbolic_range_eV": 0.0, "absorption_of_a_small_sphere_in_water_um2_per_um3": {"400 to 700 nm": 13, "700 to 1350 nm": 4.1}, "mean_interband_ε2_from_800_to_2500_nm": 42}, "structure": {"cell": {"a": 4.609, "c": 5.442}, "sites": [["Ti", "2c", "1/3", "2/3", 0.25], ["Nb", "2a", 0, 0, 0], ["Al", "2d", "1/3", "2/3", 0.75]], "relaxed_in": "r²SCAN", "starting_structure": "a guess, made by putting other elements into another crystal's structure, and relaxing or resizing it with learned potentials"}, "ground_state": {"method": "r²SCAN", "program": "dft", "energy_above_hull_meV_per_atom": 0, "magnetic_order": "none"}, "notes_on_the_results": {"notes": ["The free electrons' plasma energy is 3.20 eV (2.9 across c and 3.8 along c). The plasmon is given for light polarised along c, where the crystal conducts best. That polarisation's ε₁ first rises through zero at 1.49 eV, but with an ε₂ of 23 that is too damped to count as a plasmon. The lowest zero that is sharp, or has little loss, is the plasmon at 6.87 eV. By axis, the lowest plasmons are: none under 8 eV (a zero at 0.36 eV is too damped) across c and 6.87 eV (a zero at 1.49 eV is too damped) along c.", "Up to 8 eV, the mean ε₂ of the transitions between bands has a local peak of 8.5 at 7.2 eV. For light polarised along c, the ε₂ of the transitions between bands is already over 1 at 0.3 eV, the lowest energy that is looked at, so no onset is given. A clear window, in which it stays under 1 just above the plasmon, is looked for only where the plasmon lies under 5 eV.", "At 633 nm, by axis, ε is −2.2 + 29i across c and 3.9 + 18i along c. Depending on the polarisation, it reflects 61% across c and 49% along c, a contrast of 12 points.", "The absorption of a small sphere of it in water has no strong, clear peak between 0.5 and 5 eV, but rises to 67 μm² per μm³ by 5 eV. The sphere's plasmon needs ε₁ near −3.5 and a small ε₂.", "From 1.77 eV to 3.11 eV, ε₁ is negative for one polarisation and positive for another, and that is the widest of several such stretches. But to count as hyperbolic it has to be larger in size than ε₂ in both, and no such range is 0.05 eV wide. Within that stretch it comes nearest at 2.24 eV, where ε is −5.4 + 22i across c and 8.4 + 16i along c."]}, "run_times": {"this_property": ["r²SCAN single point with independent-particle optics (6 atoms, 800 k-points, 80 bands, k·p interpolation between the k-points): 41 s on 4 vCPUs (AMD EPYC)."]}}